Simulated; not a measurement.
{"formula": "Co7Ga3", "space_group": "C2/m", "property": "magnetocrystalline anisotropy and orbital moments", "method": {"name": "r²SCAN with spin–orbit coupling, in the projected form, by second variation, summed by tetrahedra, without the spins' canting", "program": "dft", "known_error": "On 20 ferromagnetic metals in our tests, given their measured structures and orders, it had the measured easy direction for 16 and the anisotropy constant within a factor of two for 10, but another order can reverse its sign. r²SCAN has no unique form for spins that can tilt. On 60 random magnets with small cells, in the DFT code but with smearing, older PAW data and coarser k-meshes, the spin–orbit part in its multicollinear form, which we trust less, differed from the projected form's by a median of 21%, and had the other sign for 6."}, "notes": ["The anisotropy is for 0 K, and includes the dipolar energy. We haven't tested the orbital moments against measurements.", "An element's sites are numbered as they come in the structure.", "The remaining notes are on the crystal's structure and ground state.", "r²SCAN puts the magnetic metals Cr, Fe and Co too low in energy beside many of their compounds, so one that has been made can seem unstable, most of all where that element is among its competing phases.", "r²SCAN can give a metal moments that are too large, or that the real one lacks, and can choose the wrong order."], "caution": "Some of these results are doubtful; see the notes after them.", "structure": {"cell": {"a": 13.355, "b": 4.021, "c": 4.935, "beta": 119.31}, "sites": [["Co", "2a", 0, 0, 0], ["Co", "4i", 0.2001, 0, 0.5972], ["Co", "4i", 0.4024, 0, 0.1991], ["Co", "4i", 0.4003, 0, 0.6997], ["Ga", "2c", 0, 0, 0.5], ["Ga", "4i", 0.2014, 0, 0.1087]], "relaxed_in": "r²SCAN", "starting_structure": "a calculated one from the Open Quantum Materials Database"}, "values": {"anisotropy_constant_MJ_per_m3": 0.016, "anisotropy_energy_meV_per_magnetic_atom": 0.0017, "hard_axis": "[0.23 0 1]", "direction_is_clear_of_the_k_point_error": false, "spin_magnetisation_T": 1.09, "orbital_moments_μB": {"spins along b": {"Co1": 0.051, "Co2": 0.05, "Co3": 0.055, "Co4": 0.072}, "spins along [1 0 −0.56]": {"Co1": 0.062, "Co2": 0.052, "Co3": 0.048, "Co4": 0.07}}}, "ground_state": {"method": "r²SCAN", "program": "dft", "energy_above_hull_meV_per_atom": 4, "magnetic_order": "ferromagnetic"}, "notes_on_the_results": {"notes": ["Spin–orbit coupling is added to the collinear state by second variation. In r²SCAN the spin moments within atomic spheres are Co1 1.60, Co2 1.39, Co3 1.44, Co4 2.19, Ga1 −0.04, Ga2 −0.04 μB.", "The easiest direction comes out as b. Spins along [1 0 −0.56] cost 0.0017 meV per magnetic atom more, and along [0.23 0 1], the hardest, 0.0936. The barrier between the first two is K = 0.016 MJ/m³, to within about 0.020 from the k-points and how they are summed. K is too near its error, so which direction is easier isn't settled.", "In meV per magnetic atom, the energy along [1 0 −0.56] less that along b is made of −0.0033 from spin–orbit coupling in second variation with smearing, +0.0034 from removing the smearing and +0.0016 from the dipolar fields between the atoms (without a sample's shape). Half the change in each element's spin–orbit energy is Co −0.0049, Ga +0.0013. That splits what two elements cause together equally between them, and would add up to the first part if second order were exact. The shares leave out what removing the smearing adds, so they are at best a rough guide to which element causes the anisotropy.", "Orbital moments are means over a site's atoms, projected on orthogonalised (Löwdin) atomic orbitals, in second variation, and positive where parallel to the atom's spin.", "The anisotropy field 2|K|/M would be 0.0375 T and the hardness 0.13, but no field, magnetic hardness or energy product is given as a value, since K's sign isn't settled.", "The dipolar part is summed over the spin density of the run without spin–orbit coupling. It leaves out each atom's field on itself, taking an atom to be all the points that lie nearest to it.", "In its projected form, r²SCAN sees the spin density only along the direction that is being tested, so a tilt of the spins away from that direction has no exchange field. Symmetry lets the spins cant when they lie along some of these directions. The projected form leaves out the energy of that canting, which can exceed the whole anisotropy, and reverse its sign.", "The finest k-mesh has 2,880 points. The directions' energies are summed on it by tetrahedra, which have no smearing but converge more slowly with the k-mesh. The density, the spin and orbital moments and the elements' shares have a Gaussian smearing of 0.1 eV. The PAW data and the cutoff, of 561 eV, are the defaults of the DFT code."]}, "run_times": {"this_property": ["r²SCAN single point (10 atoms, 360 k-points, spin-polarised): 17 s on 8 vCPUs (Intel Xeon).", "NumPy and SciPy, dipolar sum over the spin density: 3 s on 8 vCPUs (Intel Xeon).", "r²SCAN single point with force-theorem magnetic anisotropy, continued from the converged state (10 atoms, 360 k-points, 2,880-point k-mesh for the non-self-consistent bands, spin-polarised): 3.5 min on 8 vCPUs (Intel Xeon).", "Together these used 30 vCPU-minutes."]}}